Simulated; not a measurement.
{"formula": "Ag2HgGeTe3Se", "space_group": "Cm", "property": "infrared spectrum", "method": {"name": "r²SCAN+rVV10, from the harmonic vibrations at Γ and the Born charges, with the response to a field in r²SCAN", "program": "dft", "known_error": "In our tests of r²SCAN on 200 measured infrared and Raman lines of 41 crystals, half of the frequencies were within 1.6% and nine in ten within 7%, soft ones worst, but no intensity was compared with a measurement."}, "notes": ["By symmetry, the optical modes are 12A′ + 9A″, seen in both Raman and infrared spectra.", "Only a few kinds of bond are examined in naming a mode's motion, so it may also stretch others.", "The lines are at their harmonic, transverse frequencies. Stability away from Γ wasn't calculated. Intensities are areas, averaged over directions and for a mole of the formula as it's written. A relative one has the largest as 100. Brackets give the direction of the field that is absorbed. Only the main shares of the kinetic energy are given.", "The remaining notes are on the crystal's structure and ground state.", "The ground state's two gaps alone don't show whether spin–orbit coupling has inverted the bands.", "r²SCAN+rVV10 puts Cu's and Ag's filled d levels too high, so such a compound's gap is typically 0.6 to 1.1 eV too narrow, and can close.", "With spin–orbit coupling a gap in r²SCAN+rVV10 is usually too narrow, unless the bands are inverted, so it needn't be nearer the real one than the gap without."], "caution": "Some of these results are doubtful; see the notes after them.", "values": {"infrared_active_lines": 21, "strongest_line_cm-1": null}, "structure": {"cell": {"a": 8.814, "b": 8.83, "c": 7.515, "beta": 125.11}, "sites": [["Ag", "4b", 0, 0.2282, 0], ["Hg", "2a", 0.5667, 0, 0.4969], ["Ge", "2a", 0.0344, 0, 0.4705], ["Te", "2a", 0.6693, 0, 0.2061], ["Te", "4b", 0.1261, 0.2315, 0.7309], ["Se", "2a", 0.1574, 0, 0.2616]], "relaxed_in": "r²SCAN+rVV10", "starting_structure": "a calculated one from the Open Quantum Materials Database"}, "ground_state": {"method": "r²SCAN+rVV10", "program": "dft", "energy_above_hull_meV_per_atom": 27, "magnetic_order": "none"}, "notes_on_the_results": {"notes": ["In r²SCAN+rVV10 the least direct gap is only 0.16 eV, under our limit of 0.3 eV, below which the response to a field may not be converged. So the spectrum's numbers are only as calculated, and none but the number of lines counts as a value.", "The Born charges, as means over directions and each element's atoms, are 1.17 for Ag, 2.85 for Hg, 2.53 for Ge, −1.76 for Te and −2.45 for Se. A line's dipole needn't follow from the mean Born charges, since their principal values run from 1.98 to 3.51 for Hg, from −3.03 to −0.87 for Te and from −3.73 to −1.71 for Se.", "The lowest frequency is too near zero to tell whether the crystal would distort, since for such a vibration a real one under 20 cm⁻¹ can't be told from an imaginary one.", "The highest longitudinal wave lies at 267 cm⁻¹.", "Spin–orbit coupling more than halves the gap in r²SCAN+rVV10, so these values, which leave it out, may be far off.", "The remaining notes are on the crystal's structure and ground state.", "The crystal's relaxation moved far from the starting structure."]}, "run_times": {"this_property": ["r²SCAN+rVV10 finite-difference Γ-point phonons with their ground state (8 atoms, 180 k-points): 4.4 min on 16 vCPUs (AMD EPYC).", "r²SCAN DFPT permittivity and Born charges with their ground state (8 atoms, 180 k-points, 9×9×9 k-mesh for the density and further k-points of its own for the field's response): 3.2 min on 16 vCPUs (AMD EPYC).", "Together these used 2.0 vCPU-hours."]}}